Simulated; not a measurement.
{"formula": "Cu2ZnO4", "space_group": "I4_1/amd", "property": "spin–orbit splittings at the band edges", "method": {"name": "r²SCAN with spin–orbit coupling", "program": "dft", "known_error": "In our tests on 11 semiconductors with no atom heavier than tellurium, r²SCAN's split-off energies were typically 5% under the measured ones (in Carrier and Wei, arXiv:cond-mat/0403409), while its gaps are usually too narrow, and its spin splittings have had only one test against measurement (Sakano et al., arXiv:1205.3005)."}, "notes": ["The bands, and so the gap, were made self-consistent with spin–orbit coupling, with no atom moved.", "The crystal has an inversion, which with time reversal keeps every level twofold, so no band's spins are split.", "Coordinates of k are in the reciprocal axes of the conventional cell.", "The remaining notes are on the crystal's structure and ground state.", "The gap of an oxide of Zn, Cd, In or tetravalent Sn in r²SCAN is often half the real one."], "structure": {"origin_choice": 2, "cell": {"a": 5.405, "c": 10.469}, "sites": [["Cu", "8c", 0, 0, 0], ["Zn", "4b", 0, 0.25, 0.375], ["O", "16h", 0, 0.0223, 0.7486]], "relaxed_in": "r²SCAN", "starting_structure": "a calculated one from the Materials Project"}, "values": {"r²SCAN_gap_without_the_coupling_eV": 0.66, "r²SCAN_gap_with_the_coupling_eV": 0.66, "valence_top_at": "Γ", "conduction_bottom_at": "near k = (0.5, 0.42, 0.5)", "valence_spin_splitting_meV": 0, "valence_spin_splitting_coefficient_α_eV_Å": 0, "conduction_spin_splitting_meV": 0, "conduction_spin_splitting_coefficient_α_eV_Å": 0}, "ground_state": {"method": "r²SCAN", "program": "dft", "energy_above_hull_meV_per_atom": 36, "magnetic_order": "none"}, "notes_on_the_results": {"notes": ["Without the coupling, neither edge is a threefold level that lies clear of the other bands, so no split-off energy is given.", "The remaining notes are on the crystal's structure and ground state.", "The crystal lies 36 meV per atom above another structure of this formula, one from the Materials Project in space group Fd-3m."]}, "run_times": {"this_property": ["r²SCAN+SOC single point with band energies (14 atoms, 5×5×5 k-mesh, with a search for the band edges over many further k-points): 8 s on 16 vCPUs (AMD EPYC)."]}}